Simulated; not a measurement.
{"formula": "C18H10S2", "space_group": "P2_1/c", "property": "effective masses", "method": {"name": "r²SCAN+rVV10 without spin–orbit coupling or phonons, as the bare bands' conductivity masses, averaged over each edge's carriers at 300 K", "program": "The DFT code and BoltzTraP2 26.3.1"}, "notes": ["A carrier's mass is the harmonic mean over directions.", "The distance to the next band is the least at one k-point, among the states within 0.1 eV of the edge.", "A density-of-states mass gives the effective density of states at 300 K, and can lie under the conductivity mass where a band isn't parabolic.", "Values are capped at 50 mₑ. A heavier mass is only rough, and the interpolation's noise can make it far too light.", "Coordinates of k are in the reciprocal axes of the conventional cell.", "The remaining notes are on the crystal's structure and ground state.", "In a crystal of molecules, the gap in r²SCAN+rVV10 was typically 35 to 45% narrower than by G₀W₀ in our tests."], "values": {"electron_mass_mₑ": 6.0, "electron_masses_by_direction_mₑ": {"along b": 2.1, "at 13° from [101]": 43, "along [10−1]": "over 50"}, "electron_density_of_states_mass_mₑ": 8.9, "effective_density_of_conduction_states_at_300_K_per_cm3": 6.7e+20, "conduction_bottom_at": "zone-boundary point k = (0.5, 0.5, −0.5)", "distance_to_the_next_conduction_band_eV": 0.0, "hole_mass_mₑ": 18, "hole_masses_by_direction_mₑ": {"along b": 7.5, "at 20° from the normal to the ab plane": 44, "at 20° from a": "over 50"}, "hole_density_of_states_mass_mₑ": 13, "effective_density_of_valence_states_at_300_K_per_cm3": 1.2e+21, "valence_top_at": "zone-boundary point k = (0.5, 0.5, −0.5)", "distance_to_the_next_valence_band_eV": 0.0}, "structure": {"cell": {"a": 12.434, "b": 3.916, "c": 14.842, "beta": 121.82}, "sites": [["C", "4e", 0.0326, 0.1768, 0.4359], ["C", "4e", 0.0924, 0.5757, 0.1064], ["C", "4e", 0.1265, 0.1043, 0.5406], ["C", "4e", 0.1911, 0.6391, 0.2129], ["C", "4e", 0.2547, 0.2075, 0.5833], ["C", "4e", 0.3161, 0.5364, 0.2532], ["C", "4e", 0.3341, 0.7127, 0.9022], ["C", "4e", 0.3467, 0.1394, 0.6857], ["C", "4e", 0.3969, 0.6253, 0.362], ["H", "4e", 0.0582, 0.1805, 0.8872], ["H", "4e", 0.2763, 0.1505, 0.0318], ["H", "4e", 0.3718, 0.6143, 0.9813], ["H", "4e", 0.4434, 0.2226, 0.7175], ["H", "4e", 0.4972, 0.5687, 0.4086], ["S", "4e", 0.1754, 0.6632, 0.8091]], "relaxed_in": "r²SCAN+rVV10", "starting_structure": "a measured one from the Crystallography Open Database"}, "ground_state": {"method": "r²SCAN+rVV10", "program": "dft", "energy_above_hull_meV_per_atom": 159, "magnetic_order": "none"}, "notes_on_the_results": {"notes": ["Electrons, whose edge lies at the zone-boundary point k = (0.5, 0.5, −0.5): 2.13 mₑ along b, 43.0 at 13° from [101] and 220 along [10−1], with a harmonic mean of 6.03. Their density-of-states mass, with all bands and valleys, is 8.90 mₑ. Two bands meet at the edge, to within 5 meV.", "Holes, whose edge lies at the zone-boundary point k = (0.5, 0.5, −0.5): 7.47 mₑ along b, 43.9 at 20° from the normal to the ab plane and 160 at 20° from a, with a harmonic mean of 18.4. Their density-of-states mass, with all bands and valleys, is 13.2 mₑ. Two bands meet at the edge, to within 5 meV."], "on_the_method": {"known_error": "We have no test on crystals of molecules or on bands as narrow as its electrons' and holes', whose masses depend strongly on the functional, and whose real carriers often hop as small polarons."}}, "run_times": {"this_property": ["r²SCAN+rVV10 single point with band energies, 6 runs (60 atoms, 18 k-points): from 8 s (bands at 28 k-points) to 64 s (bands at 320 k-points) on 16 vCPUs, summing to 2.5 min.", "BoltzTraP2, band interpolation and Boltzmann transport (60 atoms, 5 bands, 230 irreducible k-points): 3 s on 4 vCPUs (AMD EPYC).", "Together these used 41 vCPU-minutes."]}}